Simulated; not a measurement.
{"series": "Core levels after adsorption of SiMe3(NH2) on the metals, nitrides and oxides that meet in selective deposition", "what_changes": "the surface", "about": "These values are gathered from the members' own records, and the series may have further members that aren't given here. A pair of members is compared in the methods that have both. The methods disagree on it if two put it in opposite orders, each by more than any stated margin, and it's otherwise too close to tell if one is within that margin. Signs are counted likewise. A percentage is null where the mean size is within the margin. Agreement between methods doesn't show that they're right.", "quantities": [{"quantity": "shift from free SiMe3(NH2)'s Si bonded to N and 3 C, in eV", "methods_and_checks": ["Plane-wave PAW DFT in VASP 6.6.1, as the difference of total energies with and without a core hole, corrected on a surface for the hole's periodic images. Each functional takes the same structure, which r²SCAN+rVV10 in our DFT code relaxed, mostly from a learned potential's proposal. Each element's binding energies are tied to one measured line, so the functionals' agreement on their size shows little, and it's their changes between members that test them. The runs have a frozen core, and on our test molecules r²SCAN's 2p shifts of Al, Si, P and S were on average 6 to 7% larger than all-electron PySCF's, by up to 0.6 eV, and some metals' were off by as large a share or more. A small shift whose initial- and final-state parts nearly cancel can be off by a larger one. A member with unlike atoms of an element gives the sort that its note names. Unless the quantity names an element, that atom can be of another element from one member to the next, as the one that binds comes first. Outside metals each face has its own zero, its vacuum level, so a change of binding energy between faces includes that of their potentials, and spectra wouldn't show it as it stands. Members can differ in their site and coverage, and their own records have the known errors."], "members": [{"member": "bare Cu(111)", "note": "2p3/2 of Si in SiMe3(NH2), bonded to N and 3 C; counted from free SiMe3(NH2)'s Si bonded to N and 3 C; its own record has a doubt; its sort is unchecked against measurements. With a hole in every cell the work function is under 2 eV, so the species probably draws too many electrons.", "r²SCAN": -0.01, "RPBE": -0.18, "PBEsol": -0.06}, {"member": "α-cristobalite SiO₂(101) with 4.9 single silanols per nm²", "note": "2p3/2 of Si in SiMe3(NH2) (which has no bond to the surface), bonded to N and 3 C; counted from free SiMe3(NH2)'s Si bonded to N and 3 C; its sort is unchecked against measurements", "r²SCAN": 0.1, "HSE06": 0.09, "PBEsol": 0.06}], "agreement": {"margin": 0.1, "all methods": {"on_each_member's_sign": {"agree": 0, "disagree": 0, "too_close_to_tell": 2}, "on_each_pair's_order": {"agree": 1, "disagree": 0}}, "PBEsol against r²SCAN": {"on_each_member's_sign": {"agree": 0, "disagree": 0, "too_close_to_tell": 2}, "on_each_pair's_order": {"agree": 1, "disagree": 0}, "mean_difference": -0.045, "mean_absolute_difference_as_percent_of_the_mean_size": null, "mean_absolute_difference_in_changes_between_members_as_percent_of_their_mean_size": 9.1}}}, {"quantity": "shift from free SiMe3(NH2)'s N bonded to 2 H and Si, in eV", "methods_and_checks": ["Plane-wave PAW DFT in VASP 6.6.1, as the difference of total energies with and without a core hole, corrected on a surface for the hole's periodic images. Each functional takes the same structure, which r²SCAN+rVV10 in our DFT code relaxed, mostly from a learned potential's proposal. Each element's binding energies are tied to one measured line, so the functionals' agreement on their size shows little, and it's their changes between members that test them. The runs have a frozen core, and on our test molecules r²SCAN's 2p shifts of Al, Si, P and S were on average 6 to 7% larger than all-electron PySCF's, by up to 0.6 eV, and some metals' were off by as large a share or more. A small shift whose initial- and final-state parts nearly cancel can be off by a larger one. A member with unlike atoms of an element gives the sort that its note names. Unless the quantity names an element, that atom can be of another element from one member to the next, as the one that binds comes first. Outside metals each face has its own zero, its vacuum level, so a change of binding energy between faces includes that of their potentials, and spectra wouldn't show it as it stands. Members can differ in their site and coverage, and their own records have the known errors."], "members": [{"member": "bare Cu(111)", "note": "1s of N in SiMe3(NH2), bonded to 2 H and Si, and to Cu of the surface; counted from free SiMe3(NH2)'s N bonded to 2 H and Si; its sort is unchecked against measurements", "r²SCAN": -0.32, "RPBE": -0.49, "PBEsol": -0.31}, {"member": "α-cristobalite SiO₂(101) with 4.9 single silanols per nm²", "note": "1s of N in SiMe3(NH2) (which has no bond to the surface), bonded to 2 H and Si; counted from free SiMe3(NH2)'s N bonded to 2 H and Si; its sort is unchecked against measurements", "r²SCAN": 0.27, "HSE06": 0.26, "PBEsol": 0.25}], "agreement": {"margin": 0.1, "all methods": {"on_each_member's_sign": {"agree": 2, "disagree": 0}, "on_each_pair's_order": {"agree": 1, "disagree": 0}}, "PBEsol against r²SCAN": {"on_each_member's_sign": {"agree": 2, "disagree": 0}, "on_each_pair's_order": {"agree": 1, "disagree": 0}, "mean_difference": -0.005, "mean_absolute_difference_as_percent_of_the_mean_size": 5.1, "mean_absolute_difference_in_changes_between_members_as_percent_of_their_mean_size": 5.1}}}, {"quantity": "shift from free SiMe3(NH2)'s C bonded to 3 H and Si, in eV", "methods_and_checks": ["Plane-wave PAW DFT in VASP 6.6.1, as the difference of total energies with and without a core hole, corrected on a surface for the hole's periodic images. Each functional takes the same structure, which r²SCAN+rVV10 in our DFT code relaxed, mostly from a learned potential's proposal. Each element's binding energies are tied to one measured line, so the functionals' agreement on their size shows little, and it's their changes between members that test them. The runs have a frozen core, and on our test molecules r²SCAN's 2p shifts of Al, Si, P and S were on average 6 to 7% larger than all-electron PySCF's, by up to 0.6 eV, and some metals' were off by as large a share or more. A small shift whose initial- and final-state parts nearly cancel can be off by a larger one. A member with unlike atoms of an element gives the sort that its note names. Unless the quantity names an element, that atom can be of another element from one member to the next, as the one that binds comes first. Outside metals each face has its own zero, its vacuum level, so a change of binding energy between faces includes that of their potentials, and spectra wouldn't show it as it stands. Members can differ in their site and coverage, and their own records have the known errors."], "members": [{"member": "bare Cu(111)", "note": "1s of C in SiMe3(NH2), bonded to 3 H and Si; counted from free SiMe3(NH2)'s C bonded to 3 H and Si; its own record has a doubt; its sort is unchecked against measurements. With a hole in every cell the work function is under 2 eV, so the species probably draws too many electrons.", "r²SCAN": -0.55, "RPBE": -0.71, "PBEsol": -0.59}, {"member": "α-cristobalite SiO₂(101) with 4.9 single silanols per nm²", "note": "1s of C in SiMe3(NH2) (which has no bond to the surface), bonded to 3 H and Si; counted from free SiMe3(NH2)'s C bonded to 3 H and Si; its sort is unchecked against measurements", "r²SCAN": 0.02, "HSE06": 0.01, "PBEsol": -0.02}], "agreement": {"margin": 0.1, "all methods": {"on_each_member's_sign": {"agree": 1, "disagree": 0, "too_close_to_tell": 1}, "on_each_pair's_order": {"agree": 1, "disagree": 0}}, "PBEsol against r²SCAN": {"on_each_member's_sign": {"agree": 1, "disagree": 0, "too_close_to_tell": 1}, "on_each_pair's_order": {"agree": 1, "disagree": 0}, "mean_difference": -0.04, "mean_absolute_difference_as_percent_of_the_mean_size": 14.0, "mean_absolute_difference_in_changes_between_members_as_percent_of_their_mean_size": 0.0}}}]}